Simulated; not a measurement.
{"formula": "TiRh2Cu", "space_group": "Pmmn", "property": "plasma frequency and Fermi velocity", "method": {"name": "r²SCAN", "program": "The DFT code and BoltzTraP2 26.3.1", "known_error": "In our tests on 28 metals, its plasma frequencies missed the measured ones by 13% in the median and were mostly too high, most of all in the magnets Fe and FeSn, at 1.7 and 2.6 times the measured."}, "notes": ["BoltzTraP2 interpolated the bands from 324 irreducible k-points. The sums over the Fermi surface are at 300 K, without spin–orbit coupling. The plasma frequency is Drude's, unscreened. All electrons are taken to have one mean free path λ, which isn't calculated. Correlations that make electrons heavier are left out."], "caution": "The crystal's structure or ground state is in some doubt; see the notes after the results.", "values": {"plasma_frequency_eV": 4.2, "rms_fermi_velocity_1e5_m_per_s": 3.53, "resistivity_times_mean_free_path_1e-16_ohm_m2": 10.7, "lowest_plasma_frequency_eV": 4.02, "highest_plasma_frequency_eV": 4.3, "resistivity_times_mean_free_path_along_best_axis_1e-16_ohm_m2": 10.3, "resistivity_times_mean_free_path_along_worst_axis_1e-16_ohm_m2": 11.4}, "structure": {"origin_choice": 2, "cell": {"a": 4.262, "b": 5.912, "c": 4.302}, "sites": [["Ti", "2a", 0.25, 0.25, 0.2222], ["Rh", "4e", 0.25, 0.0004, 0.7275], ["Cu", "2b", 0.25, 0.75, 0.2234]], "relaxed_in": "r²SCAN", "starting_structure": "a calculated one from the Alexandria database"}, "ground_state": {"method": "r²SCAN", "program": "dft", "energy_above_hull_meV_per_atom": 23, "magnetic_order": "none"}, "notes_on_the_results": {"notes": ["The plasma frequency is 4.30 eV along a, 4.28 along b and 4.02 along c, with a root mean square of 4.20. On their own k-mesh, these sums have 0.73 states per eV and atom at the Fermi level.", "The resistivity times λ is 10.3 × 10⁻¹⁶ Ω m² along b, 10.4 along a and 11.4 along c, with a harmonic mean of 10.7.", "The remaining notes are on the crystal's structure and ground state.", "Another structure of this formula, one from Alexandria in space group P4/mmm, lies 13 meV per atom below the crystal."]}, "run_times": {"this_property": ["r²SCAN single point with band energies (8 atoms, 392 k-points, bands at 123 k-points): 16 s on 4 vCPUs (Intel Xeon).", "r²SCAN single point with band energies, 2 runs (8 atoms, 392 k-points): 6 s (bands at 324 k-points) and 11 s (bands at 320 k-points) on 16 vCPUs (AMD EPYC).", "BoltzTraP2, band interpolation and Boltzmann transport, 2 runs (8 atoms): 3 s (5 bands, 123 irreducible k-points) and 3 s (6 bands, 324 irreducible k-points) on 4 vCPUs (AMD EPYC).", "Together these used 6.0 vCPU-minutes."]}}